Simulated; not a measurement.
{"formula": "Ba4SnP4", "space_group": "P4_2/nmc", "property": "electronic permittivity and Born charges", "method": {"name": "HSE06 perturbation theory, with the ions held, on the structure from r²SCAN+rVV10", "program": "dft", "known_error": "In our tests of HSE06 on 19 crystals without moments, the electronic permittivity was typically 2% from the measured one, and at worst 35% too low."}, "notes": ["The indices and the reflectance, at normal incidence, hold well below the gap and above the vibrations, and the polarisability is by Clausius and Mossotti's relation.", "Tensors have x along a and y in the plane of a and b, and a Born tensor is that of the atom at its site's listed position, with a row for each direction of the field.", "The structure's stability wasn't tested in HSE06.", "The values leave out spin–orbit coupling."], "caution": "Some of these results are doubtful; see the notes after them.", "structure": {"origin_choice": 2, "cell": {"a": 9.259, "c": 6.888}, "sites": [["Ba", "8g", 0.25, 0.021, 0.5767], ["Sn", "2a", 0.75, 0.25, 0.75], ["P", "8g", 0.25, 0.5231, 0.0434]], "relaxed_in": "r²SCAN+rVV10", "starting_structure": "a calculated one from the Alexandria database"}, "values": {"electronic_permittivity": 7.36, "refractive_index": 2.71, "principal_refractive_indices": [2.713, 2.714, 2.714], "birefringence": 0.0, "reflectance_below_the_gap": 0.213, "electronic_polarisability_Å3_per_formula_unit": 47.9, "electronic_permittivity_tensor": [[7.36, 0, 0], [0, 7.36, 0], [0, 0, 7.36]], "born_charges_e": [{"site": "Ba", "mean": 2.61, "tensor": [[2.71, 0, 0], [0, 2.46, 0.01], [0, 0.7, 2.65]]}, {"site": "Sn", "mean": 2.26, "tensor": [[2.19, 0, 0], [0, 2.19, 0], [0, 0, 2.41]]}, {"site": "P", "mean": -3.17, "tensor": [[-2.47, 0, 0], [0, -3.8, -0.44], [0, -0.39, -3.25]]}]}, "ground_state": {"method": "r²SCAN+rVV10", "program": "dft", "energy_above_hull_meV_per_atom": 32, "magnetic_order": "none"}, "notes_on_the_results": {"notes": ["Where the gap without exact exchange is narrow or closed, as it is here, HSE06's electronic permittivity can be far off.", "The remaining notes are on the crystal's structure and ground state.", "At its size, the gap in r²SCAN+rVV10 is typically 20 to 40% too narrow, by our tests, and can be under half the real one."]}, "run_times": {"this_property": ["HSE06 single point (18 atoms, 16 k-points): 33 s on 16 vCPUs (Intel Xeon).", "HSE06 DFPT permittivity and Born charges with their ground state (18 atoms, 16 k-points, further k-points of its own for the field's response): 7.6 min on 32 vCPUs (Intel Xeon).", "Together these used 4.2 vCPU-hours."]}}